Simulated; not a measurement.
{"series": "Loss of NCMe from Al(NCMe)Z3 as a neutral molecule, in the gas", "what_changes": "the ligand Z, which stays", "about": "These values are gathered from the members' own records, and the series may have further members that aren't given here. A pair of members is compared in the methods that have both. The methods disagree on it if two put it in opposite orders, each by more than any stated margin, and it's otherwise too close to tell if one is within that margin. Signs are counted likewise. A percentage is null where the mean size is within the margin. Agreement between methods doesn't show that they're right.", "quantities": [{"quantity": "the reaction's enthalpy at 298 K, in kJ/mol", "methods_and_checks": ["Single points, in Gaussian bases, on PBE0-D3(BJ) structures, with shared vibrational and spin–orbit terms. CCSD(T) is in a triple-zeta basis, with MP2's correction to quadruple zeta. A member may never have been made. The check that follows covers only the members that are marked as within it. On 25 measured binding enthalpies of neutral ligands (mostly CO on transition metals, and amines and ethers on group 13), ωB97M-V is off by a mean of 13 kJ/mol (12%), and misses the marks that were set beforehand."], "members": [{"member": "AlH3(NCMe) (Z = H)", "note": "It's within the check. ", "ωB97M-V": 84.1, "PBE0-D3(BJ)": 91.2, "r²SCAN-D4": 95.6, "ωB97M(2)": 83.7, "CCSD(T)": 83.9}, {"member": "AlMe3(NCMe) (Z = Me)", "note": "It's within the check. ", "ωB97M-V": 68.4, "PBE0-D3(BJ)": 72.0, "r²SCAN-D4": 75.8, "ωB97M(2)": 69.2, "CCSD(T)": 70.6}, {"member": "AlEt3(NCMe) (Z = Et)", "note": "It's within the check. ", "ωB97M-V": 73.0, "PBE0-D3(BJ)": 76.2, "r²SCAN-D4": 80.0, "ωB97M(2)": 73.1, "CCSD(T)": 74.3}, {"member": "AlF3(NCMe) (Z = F)", "note": "It's within the check. ", "ωB97M-V": 128.8, "PBE0-D3(BJ)": 132.0, "r²SCAN-D4": 135.4, "ωB97M(2)": 127.7, "CCSD(T)": 127.5}, {"member": "AlCl3(NCMe) (Z = Cl)", "note": "It's within the check. ", "ωB97M-V": 116.8, "PBE0-D3(BJ)": 121.1, "r²SCAN-D4": 122.8, "ωB97M(2)": 117.3, "CCSD(T)": 115.8}, {"member": "AlBr3(NCMe) (Z = Br)", "note": "It's within the check. ", "ωB97M-V": 112.0, "PBE0-D3(BJ)": 115.5, "r²SCAN-D4": 116.8, "ωB97M(2)": 112.7, "CCSD(T)": 112.3}], "agreement": {"margin": 4.0, "all methods": {"on_each_member's_sign": {"agree": 6, "disagree": 0}, "on_each_pair's_order": {"agree": 13, "disagree": 0, "too_close_to_tell": 2}}, "PBE0-D3(BJ) against ωB97M-V": {"on_each_member's_sign": {"agree": 6, "disagree": 0}, "on_each_pair's_order": {"agree": 15, "disagree": 0}, "mean_difference": 4.15, "mean_absolute_difference_as_percent_of_the_mean_size": 4.3, "mean_absolute_difference_in_changes_between_members_as_percent_of_their_mean_size": 5.0}, "r²SCAN-D4 against ωB97M-V": {"on_each_member's_sign": {"agree": 6, "disagree": 0}, "on_each_pair's_order": {"agree": 15, "disagree": 0}, "mean_difference": 7.22, "mean_absolute_difference_as_percent_of_the_mean_size": 7.4, "mean_absolute_difference_in_changes_between_members_as_percent_of_their_mean_size": 8.3}, "ωB97M(2) against ωB97M-V": {"on_each_member's_sign": {"agree": 6, "disagree": 0}, "on_each_pair's_order": {"agree": 14, "disagree": 0, "too_close_to_tell": 1}, "mean_difference": 0.1, "mean_absolute_difference_as_percent_of_the_mean_size": 0.6, "mean_absolute_difference_in_changes_between_members_as_percent_of_their_mean_size": 2.9}, "CCSD(T) against ωB97M-V": {"on_each_member's_sign": {"agree": 6, "disagree": 0}, "on_each_pair's_order": {"agree": 13, "disagree": 0, "too_close_to_tell": 2}, "mean_difference": 0.217, "mean_absolute_difference_as_percent_of_the_mean_size": 1.1, "mean_absolute_difference_in_changes_between_members_as_percent_of_their_mean_size": 5.4}}}, {"quantity": "the length of the bond that breaks, in Å", "methods_and_checks": ["Relaxed in PBE0-D3(BJ), in the DFT code. On 33 measured gas-phase bond lengths, PBE0-D3(BJ) is off by a mean of 0.009 Å (0.5%), and passes the marks that were set beforehand."], "members": [{"member": "AlH3(NCMe) (Z = H)", "PBE0-D3(BJ)": 2.025}, {"member": "AlMe3(NCMe) (Z = Me)", "PBE0-D3(BJ)": 2.058}, {"member": "AlEt3(NCMe) (Z = Et)", "PBE0-D3(BJ)": 2.051}, {"member": "AlF3(NCMe) (Z = F)", "PBE0-D3(BJ)": 1.975}, {"member": "AlCl3(NCMe) (Z = Cl)", "PBE0-D3(BJ)": 1.969}, {"member": "AlBr3(NCMe) (Z = Br)", "PBE0-D3(BJ)": 1.967}]}]}